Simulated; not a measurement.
{"formula": "Ba2NdAlO5", "space_group": "P2_1", "property": "lattice thermal conductivity", "of": {"temperature_K": 600}, "method": {"name": "the phonons' Boltzmann equation with three-phonon, four-phonon and isotope scattering, and wave-like tunnelling between branches, on forces from r²SCAN", "program": "Our DFT code, phono3py 4.13 and FourPhonon 1.3, with our own scripts for the force constants", "known_error": "In our tests near 300 K, some in PBEsol, crystals that were too anharmonic for this method or had imaginary modes came out at 0.3 to 4 times the measured value."}, "notes": ["The crystal is taken as perfectly ordered, and any mixing of its elements on one kind of site, as in a solid solution, would usually lower the conductivity, and greatly if their masses differ widely.", "An element's sites are numbered in the order in which the structure lists them.", "Wavevectors q are in the reciprocal axes of the conventional cell.", "Our tests of these vibrations against measurement had no crystal with a partly filled 4f shell in the core.", "The remaining notes are on the crystal's structure and ground state.", "Nd is calculated as trivalent, with its 4f electrons held in the core, so their moment and levels are left out. Its PAW file is pslibrary's, regenerated with an added f projector that was set by agreement with VASP.", "The gap in r²SCAN is usually too narrow, but the 4f levels that are left out, above all Pr's and Tb's, can really lie inside a wide gap, and make the real one narrower still."], "caution": "Some of these results are doubtful; see the notes after them.", "values": {"conductivity_W_per_m_K": null}, "structure": {"cell": {"a": 7.371, "b": 6.145, "c": 7.567, "beta": 118.19}, "sites": [["Ba", "2a", 0.1379, 0, 0.3967], ["Ba", "2a", 0.2984, 0.5027, 0.1448], ["Nd", "2a", 0.4048, 0.4981, 0.6703], ["Al", "2a", 0.17, 0.9837, 0.8349], ["O", "2a", 0.0904, 0.5221, 0.3501], ["O", "2a", 0.2193, 0.016, 0.0862], ["O", "2a", 0.2305, 0.7143, 0.7981], ["O", "2a", 0.3156, 0.1716, 0.7759], ["O", "2a", 0.4988, 0.7655, 0.5144]], "relaxed_in": "r²SCAN", "starting_structure": "a calculated one from the Materials Project"}, "ground_state": {"method": "r²SCAN", "program": "our DFT code", "energy_above_hull_meV_per_atom": 14, "magnetic_order_without_4f_moments": "none"}, "notes_on_the_results": {"notes": ["The conductivity isn't settled, since at 600 K the calculated widths of its phonons are on average 15.3% of their frequencies, counting none as over 100%, and we trust this perturbation theory only up to 8%. Without four-phonon scattering, whose calculated rates are unsure once they are so high, the mean width would be 10.0%. The fitted force constants give no imaginary phonon.", "The solution itself came to 0.83 W/(m K), as a mean over directions. That and the figures below may be far off, and count as no values. In our tests, crystals that were too anharmonic mostly came out at 0.4 to 0.9 times their measured conductivities, but CuI at 4 times. The force constants were fitted to the forces in 142 randomly displaced supercells, with Born charges found by perturbation theory in our DFT code with r²SCAN.", "By direction, the solution came to 0.81 W/(m K) along a, 0.87 along b and 0.79 along c.", "The heat capacity is 2.33 MJ/(m³ K). In displacements as large as classical thermal motion's, the cubic forces are 23% of the harmonic ones. The strongest bonds set that figure, which says little of a loosely held atom. Over all the modes, most of which carry little heat, the phonons' widths are on average 15.3% of their frequencies, and would be 10.0% without four-phonon scattering. Four-phonon collisions make 31% of the scattering of those that carry the heat.", "Half of the heat is carried by phonons below 91 cm⁻¹, and nine tenths below 490, in a spectrum that reaches 792 and whose widest gap runs from 599 to 679. Half is carried by free paths of over 0.39 nm, in modes that hold 7.3% of the heat capacity. Half is carried by phonons that are faster than 1.7 km/s, and half by those that live longer than 0.35 ps. These medians follow whichever modes still carry the heat, so more scattering can raise them.", "By frequency, in steps of 100 cm⁻¹ from zero, the shares of the heat are 52, 12, 11, 7, 9 and 5%, with 4% above 600. By branch, counted from the lowest at each wavevector, the first 6 carry 9, 18, 12, 2, 2 and 1%, and the other 48 together 56%.", "These are the 8 modes with the largest shares of the heat on this mesh of 441 wavevectors, each with its number of equivalent wavevectors, its frequency, speed and lifetime, and their joint share: branch 2 at q = (1/7, 0, 0), ×2, 21 cm⁻¹, 2.8 km/s, 6.8 ps, 2.9%; branch 3 at q = (1/7, 0, 0), ×2, 30 cm⁻¹, 4.0 km/s, 3.4 ps, 2.8%; branch 2 at q = (0, 0, 1/7), ×2, 20 cm⁻¹, 2.6 km/s, 6.5 ps, 2.3%; branch 1 at q = (1/7, 0, −1/7), ×2, 20 cm⁻¹, 2.5 km/s, 5.8 ps, 2.0%; branch 3 at q = (0, 1/9, 0), ×2, 30 cm⁻¹, 4.4 km/s, 2.1 ps, 1.9%; branch 2 at q = (1/7, 1/9, 0), ×4, 26 cm⁻¹, 2.7 km/s, 2.8 ps, 1.7%; branch 3 at q = (0, 0, 1/7), ×2, 32 cm⁻¹, 4.0 km/s, 1.8 ps, 1.5%; branch 3 at q = (1/7, 0, −1/7), ×2, 35 cm⁻¹, 4.1 km/s, 1.7 ps, 1.5%. The modes nearest Γ also stand for the longer waves that the mesh misses, so their shares, and those of the lowest frequencies, depend on the mesh. The four-phonon rates are sampled at random, so the lifetime and share of a mode that is scattered mostly that way can be far off.", "It would be 15% higher without four-phonon scattering, the same with one isotope of each element, and the same by relaxation times, which treat every collision as resisting the flow. Tunnelling between modes gives 73% of it, or 0.60 W/(m K), which is left out of the shares of the heat above. Our own correction for the longest sound waves, which phono3py's mesh samples poorly, gives 3% of the conductivity. In grains of 100 nm, whose walls scatter every phonon, it is 0.82 W/(m K), or 99% as much. That includes 0.60 W/(m K) of tunnelling, which was calculated again with the walls' scattering added to the modes' widths. Of the heat in those grains, tunnelling aside, half is carried below 99 cm⁻¹ and nine tenths below 491, and the lowest three branches carry 37%. With tunnelling, the conductivity within such a grain is 0.80 W/(m K) along a, 0.86 along b and 0.78 along c. Tunnelling isn't calculated again for the mean values without four-phonon scattering and with one isotope of each element, but is held at 0.60 W/(m K).", "By the fitted force constants, the lowest optical mode at Γ is 48 cm⁻¹, with 59% of its kinetic energy on Ba (33% on Ba2 and 26% on Ba1) and 39% on O (11% on O2); and the lowest mode of the waves that double the cell, at q = (0, 0, 1/2), is 24 cm⁻¹, moving the atoms mostly along b, with 71% of its kinetic energy on Ba (43% on Ba2 and 28% on Ba1) and 18% on Nd. Under 40 cm⁻¹ the fit can be off by tens of cm⁻¹, and can hide a weak instability. A mode can be low because its atoms are heavy, so these shares needn't show which atom is held most loosely.", "At 600 K its phonons are strongly damped. Heat then also shifts their frequencies, which is left out, and can change the value by a third or more. The 4f levels of Nd, which scatter phonons and hold heat in a real crystal, are left out.", "A separate calculation of its harmonic spectrum, by frozen waves, found no imaginary mode at its own wavevectors."]}, "run_times": {"this_property": ["Drawing of randomly displaced supercells: 3 s on 4 vCPUs (AMD EPYC).", "Our DFT code, r²SCAN single point, 74 runs: from 9 s (54 atoms, 4 k-points) to 3.2 min (90 atoms, 4 k-points) on 4 vCPUs, summing to 44 min.", "Our DFT code, r²SCAN single point, 3 runs (90 atoms): from 3 s (2×2×2 k-mesh) to 4 s (9 k-points) on one H100 GPU, summing to 10 s.", "Our DFT code, r²SCAN single point, 69 runs: from 7 s (90 atoms, 2 k-points) to 58 s (72 atoms, 4 k-points) on 16 vCPUs, summing to 16 min.", "Our DFT code, r²SCAN DFPT permittivity and Born charges with their ground state (18 atoms, 36 k-points, 96-point k-mesh for the field's response in a reduced basis): 8.5 min on 4 vCPUs (Intel Xeon Platinum 8488C).", "phono3py and FourPhonon, phonon Boltzmann transport with three-phonon scattering and randomly sampled four-phonon processes, after a fit of force constants to given forces (18 atoms, 441 three-phonon q-points): 12 min on 16 vCPUs (AMD EPYC).", "Together these used 11 vCPU-hours and 10 s of an H100."]}}